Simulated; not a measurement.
{"formula": "RbAg2FeV2O8", "space_group": "P-3", "property": "orbital make-up of the electronic states", "method": {"name": "r²SCAN+U (U = 2.5 eV on Fe and 1 eV on V), with Löwdin's projections of the states", "program": "our DFT code", "known_error": "In our tests on eleven compounds of Cr to Ni, VASP's U, which acts on other orbitals than our DFT code's, gave the d states 1 to 9 points more of the valence edge, in one made the lowest empty state another band's, and moved the d states' centre up by up to 0.4 eV and the anion's p down by up to 0.6 in the five where those were compared, while another choice of orbitals often changes a share by 10 to 60% of itself."}, "notes": ["Our DFT code projects the states on free atoms' orbitals, made orthogonal by Löwdin's method, and our own script averages over energy, so counts and shares are approximate.", "A shell's centre is the mean energy of the middle 80% of its filled states, over all its element's atoms, and its marks are the means around their 10% and 90% points. Its count includes its share of the bonds, so a formally empty shell has one too.", "What a shell has below the lowest energy that is counted, as in the 2s bands of N, O and F, is left out, so its count can be short.", "Energies are from the valence-band top, and states are counted down to −12 eV, or −17 for Rb 4p. A shell may have gaps between its marks, so its centre is a mean and needn't be a level. Weight in a distant band can pull a mark far out, and the centre too.", "The U lowers the filled states of the shell that it acts on and raises the empty ones, so these figures depend on its size.", "The shares of the highest filled and the lowest empty state are means over any states that are degenerate with them. Those within 0.3 eV can differ, since a flatter band nearby can outweigh that state.", "The rest of the states lies in shells that aren't named, such as most elements' outer s, or in no orbital, as between the atoms. Most metals' empty p shells aren't projected on, so their neighbours' counts and shares take in part of that weight.", "These states are calculated without spin–orbit coupling, which would split Rb 4p.", "The remaining notes are on the crystal's structure and ground state.", "In our tests on oxides, the gap in r²SCAN with a U missed measured ones by 0.5 eV on average, and was about as often too wide as too narrow.", "r²SCAN+U can choose the wrong magnetic order, or give one to a crystal that really has none."], "values": {"filled_shells": {"Rb 4p": {"electrons_per_atom": 6.0, "centre_eV": -8.94, "lower_mark_eV": -9.0, "upper_mark_eV": -8.8}, "Ag 4d": {"electrons_per_atom": 9.9, "centre_eV": -1.43, "lower_mark_eV": -3.5, "upper_mark_eV": -0.3}, "Fe 3d": {"electrons_per_atom": 5.6, "centre_eV": -6.13, "lower_mark_eV": -7.1, "upper_mark_eV": -2.2}, "V 3d": {"electrons_per_atom": 3.0, "centre_eV": -3.58, "lower_mark_eV": -4.9, "upper_mark_eV": -1.4}, "O 2p": {"electrons_per_atom": 4.9, "centre_eV": -2.79, "lower_mark_eV": -4.7, "upper_mark_eV": -0.6}}, "shares_within_0.3_eV_of_the_valence_band_top_percent": {"Ag 4d": 50, "O 2p": 45, "V 3d": 1, "Fe 3d": 1, "the rest": 2}, "shares_within_0.3_eV_of_the_conduction_band_bottom_percent": {"Fe 3d": 78, "V 3d": 12, "O 2p": 7, "Ag 4d": 1, "the rest": 2}, "shares_of_the_highest_filled_state_percent": {"O 2p": 49, "Ag 4d": 47, "Fe 3d": 2, "V 3d": 1, "the rest": 2}, "shares_of_the_lowest_empty_state_percent": {"Fe 3d": 75, "V 3d": 18, "O 2p": 4, "the rest": 3}}, "structure": {"cell": {"a": 5.465, "c": 7.428}, "sites": [["Rb", "1a", 0, 0, 0], ["Ag", "2d", "1/3", "2/3", 0.2673], ["Fe", "1b", 0, 0, 0.5], ["V", "2d", "1/3", "2/3", 0.7304], ["O", "2d", "1/3", "2/3", 0.9534], ["O", "6g", 0.0787, 0.332, 0.6572]], "relaxed_in": "r²SCAN+U (U = 2.5 eV on Fe and 1 eV on V)", "starting_structure": "a calculated one from the Materials Project"}, "ground_state": {"method": "r²SCAN+U", "program": "our DFT code", "energy_above_hull_meV_per_atom": 0, "magnetic_order": "antiferromagnetic"}, "notes_on_the_results": {"notes": ["The highest energy at which Rb 4p holds most of the states is −8.85 eV, and the next band begins 1.70 eV above that."]}, "run_times": {"this_property": ["Our DFT code, r²SCAN+U single point with density of states (28 atoms, 96 k-points, 588-point k-mesh for the density of states, spin-polarised): 1.9 min on 16 vCPUs (AMD EPYC)."]}}